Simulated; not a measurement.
{"formula": "C12H21NO2", "space_group": "P-1", "property": "band gap", "method": {"name": "HSE06, without phonons or spin–orbit coupling, but for the values that name the coupling", "program": "dft", "known_error": "In our tests on crystals of molecules or rare-gas atoms, HSE06's gap was 2 to 4.6 eV narrower than our G₀W₀'s and 3.8 narrower than one measured band gap, though 0.3 above one edge of absorption."}, "notes": ["Coordinates of k are in the reciprocal axes of the conventional cell."], "values": {"band_gap_eV": 4.24, "gap_type": "indirect, but nearly direct", "valence_top_at": "zone-boundary point k = (0.5, 0, 0)", "conduction_bottom_at": "zone-boundary point k = (−0.5, 0.5, 0.5)", "least_direct_gap_eV": 4.27, "least_direct_gap_at": "zone-boundary point k = (0.5, 0, 0)", "band_gap_with_spin_orbit_eV": 4.25}, "structure": {"cell": {"a": 5.369, "b": 8.069, "c": 13.737, "alpha": 96.32, "beta": 99.91, "gamma": 104.83}, "sites": [["C", "2i", 0.0427, 0.1022, 0.1478], ["C", "2i", 0.0836, 0.9397, 0.1835], ["C", "2i", 0.206, 0.3754, 0.0715], ["C", "2i", 0.2123, 0.1947, 0.0838], ["C", "2i", 0.258, 0.6701, 0.6076], ["C", "2i", 0.2577, 0.3983, 0.6871], ["C", "2i", 0.3041, 0.0937, 0.3627], ["C", "2i", 0.3374, 0.5037, 0.1692], ["C", "2i", 0.3284, 0.9831, 0.2688], ["C", "2i", 0.3626, 0.511, 0.6124], ["C", "2i", 0.3713, 0.4838, 0.7964], ["C", "2i", 0.4288, 0.8184, 0.5669], ["H", "2i", -0.0008, 0.3743, 0.0515], ["H", "2i", 0.0934, 0.1214, 0.7905], ["H", "2i", 0.042, 0.3689, 0.6723], ["H", "2i", 0.0589, 0.6289, 0.5609], ["H", "2i", 0.1037, 0.8497, 0.1217], ["H", "2i", 0.1721, 0.0116, 0.4019], ["H", "2i", 0.2081, 0.1926, 0.3415], ["H", "2i", 0.2354, 0.7198, 0.6818], ["H", "2i", 0.2275, 0.4637, 0.2267], ["H", "2i", 0.2596, 0.4114, 0.8454], ["H", "2i", 0.3029, 0.4153, 0.0109], ["H", "2i", 0.301, 0.2728, 0.6745], ["H", "2i", 0.3117, 0.4327, 0.5378], ["H", "2i", 0.3152, 0.6315, 0.1574], ["H", "2i", 0.3226, 0.9161, 0.5545], ["H", "2i", 0.3422, 0.6133, 0.8069], ["H", "2i", 0.3591, 0.8607, 0.2882], ["H", "2i", 0.4248, 0.9013, 0.0418], ["H", "2i", 0.4217, 0.4488, 0.3682], ["H", "2i", 0.4585, 0.7694, 0.4934], ["H", "2i", 0.5014, 0.0477, 0.2413], ["O", "2i", 0.1232, 0.8334, 0.8268], ["O", "2i", 0.493, 0.1891, 0.9808], ["N", "2i", 0.3465, 0.1067, 0.043]], "relaxed_in": "r²SCAN+rVV10", "starting_structure": "a measured one from the Crystallography Open Database"}, "ground_state": {"method": "r²SCAN+rVV10", "program": "dft", "energy_above_hull_meV_per_atom": 152, "band_gap_eV": 2.93, "magnetic_order": "none"}, "notes_on_the_results": {"notes": ["The gap with spin–orbit coupling is HSE06's, plus the 0.01 eV that the coupling adds to the gap in r²SCAN on this structure.", "The remaining notes are on the crystal's structure and ground state.", "Its volume ends 5% smaller than in the measured structure from which it began. The calculation leaves out thermal and zero-point expansion."]}, "run_times": {"this_property": ["HSE06 single point with band energies (72 atoms, 20 k-points, bands at 6 k-points): 26 s on 32 vCPUs (AMD EPYC).", "r²SCAN single point, 2 runs (72 atoms): 9 s (20 k-points) and 19 s (84 k-points) on 16 vCPUs (AMD EPYC).", "r²SCAN single point with band energies, 2 runs (72 atoms, 20 k-points): 23 s (bands at 75 k-points) and 26 s (bands at 82 k-points) on 16 vCPUs (AMD EPYC).", "r²SCAN+SOC single point with band energies (72 atoms, 20 k-points, with a search for the band edges over many further k-points): 38 s on 16 vCPUs (AMD EPYC).", "Together these used 45 vCPU-minutes.", "Of these, the runs added for a study of the band edges with spin–orbit coupling (methods run: r²SCAN, r²SCAN+SOC) used 31 vCPU-minutes.", "A calculation may also rest on runs that weren't added for it."]}}